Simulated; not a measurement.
{"material": "amorphous Hf₆₉Si₂₃Y₈ oxide", "family": "amorphous high-κ oxides", "design": {"base": "Hf", "second": "Y", "second_percent": 8, "third": "Si", "third_percent": 23, "fourth": null, "fourth_percent": 0, "nitrogen": 0}, "nominal_atomic_percent": {"Hf": 23.31, "O": 66.22, "Si": 7.77, "Y": 2.7}, "method": "One cell of this glass, which learned potentials quenched from the melt and DFT then relaxed. One cell's values scatter about the glass's. Springs kept the hot anions from pairing. So fast a quench leaves more disorder than a real glass has, and the composition may really crystallise or unmix. VASP then calculated the cells in r²SCAN+rVV10 at one k-point, without spin. A cell counts as relaxed if no force is over 0.15 eV/Å. A learned potential proposes how the ions follow a strain or a field, and directions in which it slides are pinned. That can leave one cell's modulus a fifth too high. The moduli are Voigt's averages, an upper bound. Neighbours are counted within 1.32 times the cation's usual distance to its three nearest anions, and their means are over the cations. The mean bond length averages each kind of bond's median. The formation energy is from the elements' crystals and molecules, whose runs had their own cutoff and k-meshes, with no correction. The electrons' responses are plain r²SCAN's. The spectrum is of independent electrons on a finer mesh, with the empty bands raised by HSE06's shift. Tauc's line is fitted where α is 30,000 to 200,000 per cm, and no gap is given where it ends well below the cells' lowest transitions. The index is at 633 nm, from ε∞ in a finite field, with that spectrum's dispersion.", "check_against_measurements": {"summary": "Against measurements on dense films and bulk glasses of oxides and oxynitrides, this method's mean error, and its root-mean-square error in a change, were: density 1% low and 5% (45 cases); Young's modulus 18% low and 21% (29 cases); index 1% high and 3% (34 cases); dielectric constant κ 3% low and 37% (76 cases); Tauc gap 13% low and 23% (31 cases, and 1 with no value). Over amorphous materials of all sorts, they were 1% high and 2% for 50 bond lengths, and 1% high and 13% for 53 coordination numbers. No formation energy or thermal conductivity was compared.", "properties": {"density": {"bar": "met", "least_change_taken_as_resolved": "12%"}, "Young's modulus": {"bar": "missed, with an error in a change of 21% (23% among films), against a bar of 11% and 64% for predicting no change", "least_change_taken_as_resolved": "26%"}, "refractive index": {"bar": "missed, with an error in a change of 4.1% among films, against a bar of 3.5% and 19% for predicting no change", "least_change_taken_as_resolved": "7%"}, "dielectric constant κ": {"bar": "missed, with an error in a change of 37% (45% among films), against a bar of 15% and 90% for predicting no change", "least_change_taken_as_resolved": "57%"}, "Tauc gap": {"bar": "missed, with an error in a change of 23%, against a bar of 9% and 39% for predicting no change", "least_change_taken_as_resolved": "26%"}, "mean bond length": {"bar": "missed, with an error in a change of 2.7% among films, against a bar of 2% and 22% for predicting no change", "least_change_taken_as_resolved": "4%"}, "mean coordination number": {"bar": "missed, with an error in a change of 13% (15% among films), against a bar of 10% and 69% for predicting no change", "least_change_taken_as_resolved": "17%"}}}, "atoms_in_the_cell": {"Hf": 23, "O": 65, "Si": 8, "Y": 2}, "density_g_per_cm3": 7.575, "youngs_modulus_gpa": 131.195, "mean_coordination": 5.727, "mean_bond_length_angstrom": 2.031, "formation_energy_ev_per_atom": -3.554, "static_dielectric_constant": 14.435, "refractive_index": 1.96, "tauc_gap_ev": 5.654, "bulk_modulus_gpa": 114.026, "shear_modulus_gpa": 50.142, "electronic_dielectric_constant": 3.746, "hse06_gap_between_levels_at_gamma_ev": 5.776, "failures": [], "structure_from_the_learned_potential": {"cubic_cell_side_angstrom": 10.692, "positions_angstrom": {"Hf": [[9.914, 9.528, 10.007], [2.097, 0.351, 0.757], [8.795, 6.463, 9.58], [8.887, 3.638, 7.997], [5.887, 9.041, 9.729], [10.131, 9.351, 3.236], [8.119, 8.857, 6.53], [1.723, 5.315, 7.564], [6.956, 3.408, 5.38], [10.118, 2.676, 3.707], [2.165, 10.551, 4.536], [3.129, 3.419, 9.708], [5.326, 1.118, 1.176], [9.66, 6.17, 5.978], [7.956, 7.953, 1.626], [4.68, 8.87, 2.357], [0.167, 3.587, 0.256], [7.239, 4.336, 2.026], [7.578, 0.531, 3.603], [10.132, 0.76, 6.769], [5.08, 7.962, 6.897], [2.226, 7.314, 4.751], [5.965, 1.972, 8.835]], "O": [[9.201, 7.953, 5.166], [1.267, 10.673, 6.445], [2.616, 5.294, 5.631], [6.935, 5.146, 3.927], [6.232, 7.624, 3.11], [8.051, 6.009, 0.917], [5.436, 6.47, 10.001], [3.271, 3.878, 3.538], [8.953, 7.105, 7.597], [8.615, 10.632, 5.622], [7.329, 5.264, 8.654], [4.48, 6.181, 4.354], [3.274, 8.864, 3.729], [5.973, 2.933, 1.583], [7.979, 2.816, 3.645], [1.358, 4.651, 9.709], [3.451, 4.996, 0.299], [1.479, 6.517, 3.05], [9.647, 7.193, 2.793], [6.204, 0.258, 10.025], [6.153, 8.631, 0.949], [1.289, 9.845, 9.973], [10.011, 2.047, 8.237], [6.595, 7.141, 5.679], [9.463, 9.812, 7.978], [7.707, 2.388, 9.873], [4.224, 8.908, 8.607], [5.621, 5.46, 1.742], [9.709, 0.801, 10.681], [9.718, 9.116, 1.287], [6.024, 9.621, 5.829], [5.18, 3.919, 9.099], [9.056, 3.031, 1.311], [10.524, 7.489, 9.902], [5.612, 10.648, 2.854], [3.895, 0.448, 5.189], [0.988, 3.114, 2.224], [2.807, 3.669, 7.83], [10.169, 4.864, 3.899], [10.534, 4.767, 7.304], [6.719, 8.467, 8.032], [0.885, 6.895, 6.251], [3.739, 7.342, 1.17], [7.5, 0.891, 1.497], [4.281, 1.806, 10.144], [9.932, 2.39, 5.593], [2.236, 6.906, 8.695], [3.888, 10.131, 0.868], [1.279, 10.396, 2.435], [9.664, 0.722, 3.305], [1.595, 1.84, 4.183], [8.086, 8.352, 10.193], [5.039, 3.878, 5.516], [5.183, 0.872, 7.415], [0.146, 5.372, 1.258], [6.348, 1.402, 5.048], [3.244, 8.323, 6.227], [8.313, 4.635, 6.175], [1.626, 2.169, 10.529], [0.908, 8.904, 4.542], [9.488, 4.524, 9.739], [3.285, 1.697, 2.05], [4.934, 6.066, 7.52], [7.178, 2.681, 7.298], [8.073, 9.348, 3.204]], "Si": [[2.377, 2.656, 2.991], [8.464, 1.698, 0.458], [5.33, 0.414, 5.886], [6.12, 6.528, 4.269], [10.679, 5.948, 2.778], [5.732, 5.409, 8.74], [3.865, 4.683, 4.812], [4.618, 6.052, 0.693]], "Y": [[2.08, 8.945, 7.971], [1.708, 6.61, 0.104]]}}, "structure_relaxed_by_dft": {"cubic_cell_side_angstrom": 10.674, "positions_angstrom": {"Hf": [[9.887, 9.505, 9.995], [2.105, 0.341, 0.749], [8.774, 6.45, 9.558], [8.883, 3.631, 7.975], [5.846, 9.018, 9.718], [10.108, 9.33, 3.244], [8.095, 8.832, 6.504], [1.729, 5.288, 7.561], [6.96, 3.405, 5.371], [10.108, 2.664, 3.698], [2.155, 10.531, 4.534], [3.125, 3.404, 9.688], [5.328, 1.113, 1.173], [9.657, 6.16, 5.966], [7.94, 7.937, 1.624], [4.684, 8.865, 2.365], [0.163, 3.56, 0.235], [7.235, 4.333, 2.025], [7.562, 0.523, 3.611], [10.109, 0.761, 6.772], [5.049, 7.981, 6.894], [2.23, 7.304, 4.744], [5.959, 1.967, 8.819]], "O": [[9.202, 7.94, 5.145], [1.249, 10.655, 6.43], [2.601, 5.281, 5.623], [6.931, 5.141, 3.93], [6.225, 7.613, 3.107], [8.038, 5.991, 0.915], [5.435, 6.473, 9.981], [3.274, 3.873, 3.53], [8.921, 7.096, 7.574], [8.596, 10.608, 5.6], [7.316, 5.252, 8.632], [4.472, 6.178, 4.363], [3.272, 8.843, 3.729], [5.977, 2.932, 1.565], [7.971, 2.817, 3.634], [1.36, 4.633, 9.686], [3.451, 4.989, 0.292], [1.484, 6.512, 3.038], [9.632, 7.179, 2.78], [6.202, 0.253, 9.996], [6.157, 8.651, 0.957], [1.283, 9.808, 9.969], [10.01, 2.042, 8.253], [6.591, 7.152, 5.677], [9.449, 9.795, 7.964], [7.697, 2.388, 9.863], [4.185, 8.889, 8.591], [5.615, 5.461, 1.755], [9.704, 0.802, 10.673], [9.698, 9.099, 1.286], [5.995, 9.613, 5.807], [5.168, 3.914, 9.085], [9.041, 3.03, 1.314], [10.515, 7.478, 9.852], [5.605, 10.636, 2.864], [3.881, 0.482, 5.156], [0.989, 3.108, 2.207], [2.808, 3.634, 7.802], [10.158, 4.86, 3.898], [10.523, 4.751, 7.282], [6.697, 8.482, 8.019], [0.898, 6.905, 6.278], [3.742, 7.344, 1.165], [7.491, 0.88, 1.5], [4.28, 1.797, 10.138], [9.874, 2.388, 5.592], [2.265, 6.868, 8.691], [3.898, 10.108, 0.863], [1.284, 10.371, 2.431], [9.655, 0.717, 3.306], [1.579, 1.845, 4.18], [8.072, 8.331, 10.179], [5.042, 3.875, 5.518], [5.159, 0.87, 7.405], [0.142, 5.351, 1.245], [6.338, 1.411, 5.044], [3.22, 8.352, 6.206], [8.299, 4.645, 6.168], [1.632, 2.147, 10.506], [0.909, 8.878, 4.54], [9.478, 4.523, 9.711], [3.284, 1.68, 2.054], [4.915, 6.071, 7.497], [7.176, 2.665, 7.287], [8.055, 9.327, 3.203]], "Si": [[2.375, 2.652, 2.984], [8.449, 1.695, 0.466], [5.307, 0.429, 5.869], [6.114, 6.521, 4.273], [10.666, 5.934, 2.762], [5.716, 5.404, 8.713], [3.86, 4.672, 4.815], [4.615, 6.043, 0.696]], "Y": [[2.005, 8.885, 7.946], [1.71, 6.604, 0.112]]}}, "run_times": ["melt and quench on the learned potential PET-MAD-S 1.6 (with VASP's single points, to correct its pressure), 6 runs (98 to 100 atoms): 7,591 to 13,058 s each on 4 vCPUs (AMD EPYC).", "r²SCAN+rVV10 relaxation in VASP, 6 runs (98 to 100 atoms): 317 to 893 s each on 16 vCPUs (AMD EPYC).", "r²SCAN response to a field in VASP, 4 runs (98 to 100 atoms): 1,203 to 2,006 s each on 16 vCPUs (AMD EPYC).", "r²SCAN+rVV10 force constants in VASP, 4 runs (98 to 100 atoms): 655 to 904 s each on 16 vCPUs (AMD EPYC, Intel Xeon).", "r²SCAN+rVV10 elastic constants in VASP, 6 runs (98 to 100 atoms): 799 to 1,896 s each on 16 vCPUs (AMD EPYC, Intel Xeon).", "HSE06 levels in VASP, 4 runs (98 to 100 atoms): 154 to 293 s each on 16 vCPUs (AMD EPYC, Intel Xeon).", "r²SCAN optical spectrum in VASP, 4 runs (98 to 100 atoms): 475 to 933 s each on 16 vCPUs (AMD EPYC, Intel Xeon)."]}